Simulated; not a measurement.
{"title": "Diffusion of Ga through IrO₂, by Ir vacancies", "series": ["Ga in conducting borides, oxides and phosphides, on a metal's site", "Guests in IrO₂, on the Ir site"], "method": "Plane-wave PAW DFT in our DFT code, in a neutral periodic cell of the ideal crystal, of fixed size, at 0 K, with no zero-point energy or spin–orbit coupling. The learned potentials PET-MAD-S 1.6 and PET-OMat-S 1.0 proposed starting structures, and give none of the values. r²SCAN relaxed them with quicker settings: a 2×2×2 k-mesh, a smearing of 0.2 eV, coarser grids, larger cores for a host's late metals, and plane waves that fade out around 390 eV. r²SCAN's energies are single points at those structures, on a 5×5×5 mesh (interpolated from a coarser one) with that cutoff at 570 eV and a search for lower electronic and magnetic states, and are extrapolated from a smearing of 0.1 eV to none. PBEsol, RPBE and optB86b-vdW gave single points on the coarse mesh, with spin only where r²SCAN has moments and with those structures stretched to each one's own lattice, and take r²SCAN's correction for the mesh.", "search": "As the barrier was high, each potential led a search of its own. In the one that is kept, the potential found 24 forms and tried 171 paths between them. Over both, r²SCAN made 42 relaxations, screened the saddles that could matter by single points, and made 32 climbing-image elastic bands, from bent starts. No saddle's vibrations were calculated. The search allows one vacancy, within 5.7 Å of the guest, and at most one host atom on a wrong site, so it leaves out clusters of vacancies. This is diffusion through the perfect lattice, while in a real film grain boundaries are often much faster.", "definitions": "The migration barrier is the highest saddle of the lowest path found on which the guest can travel without end, over the defect's lowest form. The pair has to travel as a whole, so the vacancy must also get round the guest, or leave it and come back. A binding energy is positive where the two attract. The activation energies are the highest saddle over the lone guest on its site, with and without the cost of making the vacancy, and hold at low temperature while few guests are paired. But where a vacancy costs less than the binding energy, most guests on these sites are paired in equilibrium, so the one with equilibrium vacancies counts from the pair, and equals the migration barrier. Clusters aren't allowed for. A guest that prefers another sort of site has to pay that difference too. A removed host atom goes to a reservoir at either of two limits. Each is where the host meets that pure element (face-centred cubic Ir; O₂ gas) or, if that comes first, where the other element's vacancies cost nothing. Each method has its own limits, which are named as in r²SCAN. These are outer bounds, which ignore antisites, the host's other compounds and any that the guest would form. A relaxation volume is by how much the defect would swell the crystal at a fixed shape (which the bulk modulus also assumes), and directions are on the conventional cell's three axes.", "known_errors": "Against measurements, the main method's activation energies with equilibrium vacancies, taken at a pure element's chemical potential or midway between the two and not at these records' narrower limits, were 51% off on average (2.25 eV, and at worst 101% too high, for Mo in MoSi₂) for 10 cases in TiC, ZrC, NbC, NiAl, MoSi₂, TiSi₂, CoSi₂ and TiN, and 9 were too high. That misses our mark for the values. The other functionals erred alike. The cell's size and the search's limits explain a part. The rest, which wasn't tested, is probably that real samples are off stoichiometry, and diffuse by clusters of defects or along boundaries. So diffusion in a real film may be many decades faster. The barrier wasn't checked apart from the other terms. In tests, a final mesh 1.6 times as dense moved 9 barriers by 0.01 eV on average (0.4% of their size, and 0.03 eV at most), and 21 vacancies' formation energies by 0.03 eV on average (1.4% of their size, and 0.13 eV at most). Cells of twice the size moved 14 barriers by 0.09 eV on average (3.0% of their size, and 0.39 eV at most), and 12 vacancies' formation energies by 0.07 eV on average (2.3% of their size, and 0.29 eV at most). VASP in our DFT code's place moved 7 barriers by 0.01 eV on average (0.3% of their size, and 0.02 eV at most), and 4 vacancies' formation energies by 0.01 eV on average (0.3% of their size, and 0.02 eV at most). The search can miss a lower path or form. Of 53 routes that a test searched again, twice as hard and with other potentials, 4 ended with a saddle or a resting form over 0.1 eV lower, and 2 with one that much higher, by up to 23% of the barrier. Binding energies are less sure in proportion. The denser mesh moved 7 of them by 0.03 eV on average (9% of their size, and 0.06 eV at most), and the larger cells moved 10 by 0.04 eV (10%, and 0.14 eV at most).", "doubts": ["Some of these results are doubtful; see the notes after them."], "host": {"name": "IrO₂", "structure": "rutile", "space_group": "P4_2/mnm (136)", "r²SCAN lattice constants, Å": [4.488, 4.488, 3.161], "r²SCAN bulk modulus, GPa": 305, "supercell": "144 sites, at least 12.69 Å from their images", "formation energy, eV per atom": {"r²SCAN": -0.95, "PBEsol": -0.88, "RPBE": -0.61, "optB86b-vdW": -0.95}, "r²SCAN mean Bader charges, e": {"Ir": 1.86, "O": -0.93}, "r²SCAN chemical potentials, in eV from the pure elements'": {"Ir-rich": {"Ir": 0.0, "O": -1.43}, "O-rich": {"Ir": -2.86, "O": 0.0}}}, "values": {"migration barrier, eV": {"r²SCAN": 4.39, "PBEsol": 4.34, "RPBE": 3.77, "optB86b-vdW": 4.21}, "vacancy's formation energy, eV": {"against pure Ir": {"r²SCAN": 3.88, "PBEsol": 2.99, "RPBE": 2.2, "optB86b-vdW": 3.08}, "Ir-rich": {"r²SCAN": 3.88, "PBEsol": 2.99, "RPBE": 2.2, "optB86b-vdW": 3.08}, "O-rich": {"r²SCAN": 1.02, "PBEsol": 0.34, "RPBE": 0.38, "optB86b-vdW": 0.24}}, "activation energy with equilibrium vacancies, eV": {"Ir-rich": {"r²SCAN": 8.27, "PBEsol": 7.33, "RPBE": 5.97, "optB86b-vdW": 7.29}, "O-rich": {"r²SCAN": 5.42, "PBEsol": 4.68, "RPBE": 4.14, "optB86b-vdW": 4.46}}, "binding energy of the lowest pair, eV": {"r²SCAN": 0.0, "PBEsol": -0.01, "RPBE": 0.0, "optB86b-vdW": 0.0}, "activation energy at a fixed concentration of vacancies, eV": {"r²SCAN": 4.39, "PBEsol": 4.34, "RPBE": 3.77, "optB86b-vdW": 4.22}, "r²SCAN binding energy of a pair 5.49 Å apart, eV": 0.0, "the path's highest hop that moves the guest": {"in which": "the guest moves 4.48 Å", "its top over the lowest pair, eV": {"r²SCAN": 2.39, "PBEsol": 2.27, "RPBE": 1.95, "optB86b-vdW": 2.24}}, "directions": "That barrier is for travel along [1 -1 0] or any equivalent. A vacancy that goes further than 5.7 Å from the guest wasn't tried, and might open more directions at that barrier.", "migration barrier in all three dimensions (an upper bound), eV": {"r²SCAN": 4.82, "PBEsol": 4.75, "RPBE": 4.15, "optB86b-vdW": 4.62}, "agreement": "r²SCAN, PBEsol, RPBE and optB86b-vdW put the migration barrier from 3.77 to 4.39 eV, a spread of 14% of r²SCAN's value."}, "rates": {"about": "Each is log₁₀ of a rate in s⁻¹, as ν exp(−E/kT) with that functional's energy. ν is 4.1 THz, the frequency in a sine-shaped well of the limiting hop's r²SCAN height, length and mass. That leaves out the entropy and the number of equivalent hops, which can add two or more decades, and an error of 0.1 eV is 0.75 decades at 400 °C.", "one pair's passages over the highest saddle": {"100 °C": {"r²SCAN": -46.7, "PBEsol": -46.0, "RPBE": -38.3, "optB86b-vdW": -44.3}, "400 °C": {"r²SCAN": -20.3, "PBEsol": -19.9, "RPBE": -15.6, "optB86b-vdW": -18.9}, "800 °C": {"r²SCAN": -8.0, "PBEsol": -7.8, "RPBE": -5.1, "optB86b-vdW": -7.2}}}, "the lowest form, in r²SCAN": {"form": "The guest is on a site of Ir, 0.0 Å from its centre. Empty site: Ir (5.5 Å from the guest).", "guest's nearest atoms' distances, Å": {"O": [1.96, 1.96, 1.98, 1.98, 1.99, 1.99]}, "guest's Bader charge, e": 2.04, "guest's Bader volume, Å³": 7.1, "guest's moment, μB": 0.0, "relaxation volume, Å³": -5.7, "atoms around the guest (x y z from it, Å)": "O -1.38 -1.39 0.00; O 1.40 1.38 0.00; O -0.86 0.86 -1.56; O 0.86 -0.86 1.56; O 0.87 -0.86 -1.57; O -0.87 0.86 1.57; Ir 0.00 0.00 3.13; Ir 0.01 0.00 -3.13; O -1.39 3.10 0.03; O -3.10 1.39 0.00; O 1.39 -3.10 -0.01; O 3.11 -1.39 0.00"}, "the highest saddle, in r²SCAN": {"on a hop in which": "an atom of Ir moves 1.73 Å", "that atom's nearest atoms' distances, Å": {"O": [1.75, 1.85, 1.93, 2.1]}, "guest's nearest atoms' distances, Å": {"O": [1.87, 1.9, 1.95, 2.03, 2.03, 2.11]}, "guest's Bader charge, e": 2.02, "guest's Bader volume, Å³": 7.1, "guest's moment, μB": 0.0, "relaxation volume, Å³": 0.1, "atoms around the guest (x y z from it, Å)": "O -1.44 -1.19 0.06; O 0.87 -0.70 -1.54; O 0.85 -0.66 1.62; O -0.88 1.02 -1.52; O 1.29 1.57 -0.09; O -0.71 1.24 1.55; Ir 0.38 2.89 0.84; Ir -0.01 0.19 -3.09; Ir 0.04 0.25 3.19; O 1.37 -2.91 0.05; O 3.11 -1.21 0.06; Ir 2.25 -2.07 -1.54; Ir -2.28 -2.05 -1.52; Ir 2.23 -2.05 1.64; Ir -2.27 -2.06 1.64"}, "path": {"about": "Energies here are r²SCAN's with the quicker settings, over form A, which is the lowest with the final ones. These hops can be repeated without end, and each round advances the guest by 3.17 Å along [1 -1 0] on average.", "forms": {"A": {"energy, eV": 0.0, "form": "The guest is on a site of Ir, 0.0 Å from its centre. Empty site: Ir (5.5 Å from the guest)."}, "B": {"energy, eV": 0.03, "form": "The guest is on a site of Ir, 0.01 Å from its centre. Empty site: Ir (4.5 Å from the guest)."}, "C": {"energy, eV": 4.17, "form": "The guest is on a site of Ir, 0.17 Å from its centre. Empty or shared sites: Ir (3.7 Å from the guest), Ir (4.6 Å from the guest). An atom of Ir (3.0 Å from the guest) lies off the sites, 1.81 Å from an atom of O."}, "D": {"energy, eV": 2.37, "form": "The guest is on a site of Ir, 0.04 Å from its centre. Empty or shared sites: Ir (3.5 Å from the guest), Ir (4.5 Å from the guest). An atom of Ir (3.7 Å from the guest) lies off the sites, 1.84 Å from an atom of O."}, "E": {"energy, eV": 0.52, "form": "The guest is on a site of Ir, 0.03 Å from its centre. Empty site: Ir (3.5 Å from the guest)."}}, "hops": [{"from": "B", "to": "C", "in which": "an atom of Ir moves 1.85 Å", "top, eV": 4.45}, {"from": "C", "to": "D", "in which": "an atom of Ir moves 1.73 Å", "top, eV": 4.38}, {"from": "D", "to": "E", "in which": "an atom of Ir moves 1.25 Å", "top, eV": 3.29}, {"from": "E", "to": "D", "in which": "an atom of Ir moves 1.25 Å", "top, eV": 3.29}, {"from": "D", "to": "C", "in which": "an atom of Ir moves 1.73 Å", "top, eV": 4.38}, {"from": "C", "to": "B", "in which": "an atom of Ir moves 1.85 Å", "top, eV": 4.45}, {"from": "B", "to": "B", "in which": "the guest moves 4.48 Å", "top, eV": 2.4}]}, "notes_on_the_results": {"doubts": ["The final run for another saddle fell 0.10 eV into another electronic or magnetic state, and the atoms weren't relaxed again."]}, "run_times": ["r²SCAN relaxation of the perfect supercell, in our DFT code (144 atoms): 59 s on 16 vCPUs (AMD EPYC).", "r²SCAN single points at the full cutoff, on the fine mesh with a search for lower electronic states, and on the coarse mesh, in our DFT code, 2 runs (143 to 144 atoms): 539 to 2,387 s each on 32 vCPUs (AMD EPYC).", "single points in PBEsol, RPBE, optB86b-vdW, in our DFT code, 2 runs (143 to 144 atoms): 159 to 240 s each on 8 vCPUs (AMD EPYC).", "relaxations of a reference crystal or molecule in each functional, in our DFT code, 8 runs (1 to 8 atoms): 8 to 117 s each on 8 vCPUs (AMD EPYC, AMD EPYC 9755).", "a search for forms and paths with the learned potential PET-MAD-S 1.6, which only proposes structures (143 atoms): 6,585 s on 8 vCPUs (AMD EPYC).", "a stretch of the search for the lowest path, which is many r²SCAN relaxations and elastic bands, in our DFT code, 2 runs (143 atoms): 439 to 712 s each on one H100.", "a search for forms and paths with the learned potential PET-OMat-S 1.0, which only proposes structures (143 atoms): 2,369 s on 8 vCPUs (Intel Xeon).", "r²SCAN single points at the full cutoff, on the fine mesh with a search for lower electronic states, and on the coarse mesh, in our DFT code, 7 runs (143 to 144 atoms): 53 to 321 s each on one H100.", "single points in PBEsol, RPBE, optB86b-vdW, in our DFT code, 2 runs (143 to 144 atoms): 11 to 140 s each on one H100.", "a search for single sites' forms with the learned potential PET-MAD-S 1.6, which only proposes structures, 2 runs (143 to 144 atoms): 156 to 1,328 s each on 4 vCPUs (AMD EPYC).", "r²SCAN relaxations of one site, in our DFT code, 2 runs (143 to 144 atoms): 71 to 93 s each on 8 vCPUs (AMD EPYC, AMD EPYC 9755)."]}